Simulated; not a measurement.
{"film": "amorphous In–Zn oxide (In:Zn = 1:2)", "defect": "one added H", "method": "Plane-wave PAW DFT in VASP 6.6.1, with the potentials In_d, Ga_d_GW, Zn, O and H, at 450 eV, in a periodic amorphous cell of about 72 metal atoms, made self-consistent at the one k-point (¼, ¼, ¼). Each run begins with a rough one in PBEsol, which in a charged cell gives a BRMIX warning, as it starts from neutral atoms. Every run is a single point at a structure that r²SCAN relaxed in our DFT code, in a cell that a learned potential had quenched. A defect's structure is a minimum from a search about one site. It needn't be the lowest there, nor its charge the stable one. The cell has one defect for about 100 O, and a uniform background cancels any charge. Its O are matched to the perfect film's by the least movement, which also names any vacant site, and a distance from the defect is from the nearest of that site and its H. The O K edge is the absorption of X-rays by one O's 1s electron, in the dipole approximation, as the mean of three polarisations. The cell is made self-consistent, without spin, with a whole 1s electron or half of one taken from that O and from the cell, in the meta-GGA r²SCAN or LAK. With that density held, the empty levels are found at four special k-points. A line's energy is its level, plus the cost in total energy of the whole hole in the same functional, plus one constant for each method, which puts crystalline ZnO's highest peak at 537.6 eV, the median of seven published spectra, which span 1.1 eV. Lines are Gaussians, 1 eV wide at half height, and there are no vibrations or excitations of a second electron. Everything is for 528 to 548 eV. The edge is where the cross-section first reaches 0.25 Mb, the mean energy is weighted by it, and a peak is a maximum that stands out by 3% of the highest. An initial-state shift is the depth of r²SCAN's 1s level with no hole, less the mean in the perfect cell. For that, the levels of the half of the atoms that lie furthest from the defect are aligned with the perfect cell's. The O is the hydroxyl's, or at a vacancy the one within 4 Å whose level the vacancy changes most, up or down. It's compared with the O at the same site of the perfect film. A film's spectrum would be the mean over all its O. The initial-state shifts aren't corrected for the charged defect's periodic images or background. In, Ga and Zn count as bonded to O within 2.65, 2.35 and 2.5 Å, and to H within 2.45, 2.2 and 2.25, and H to O within 1.3.", "film's_making": "The film is modelled by 7 cubic, periodic and stoichiometric cells of 156 atoms, with no surface and no hydrogen of their own. A learned potential cooled each from a melt, at 10 K/ps from 1,900 to 700 K, at no pressure. 1 more of this film's cells was dropped for beginning to crystallise. r²SCAN relaxed the cells to zero pressure, though a cube keeps a shear stress of about 1 GPa, and aged them: it put a vacancy (neutral, and +2) or a proton at each O, or a hydride beside each metal atom, relaxed, undid that and relaxed again, and kept any form that was over 0.04 eV lower with no O–O or metal–metal bond. A wider search can still find lower ones. A sputtered or ALD film isn't made so, and its structure may differ.", "known_errors": "At three sites in r²SCAN with a whole hole, a 3×3×3 mesh in place of the four k-points changed the cross-section by 1% on average, and moved the edge and peaks by at most 0.1 eV, though a faint peak can come or go. No larger cell was tried, and no second code has repeated a spectrum.", "lab_check": "Six measured peaks of crystalline β-Ga₂O₃, In₂O₃ and Mg(OH)₂ were compared with our nearest ones. On the scale that we had fixed beforehand, from the highest peaks of ZnO and MgO, r²SCAN's with a whole hole were 1.0 eV off on average, or 30% of the peaks' spacing, which misses our bar of 15%. That matched different peaks of MgO, so after seeing the spectra we set the scale here on ZnO alone. On it the miss is 0.5 eV (15%) with a whole hole in either functional, which is no fresh test. Half a hole does as well on the oxides, but gives no separate first peak in the hydroxide. The heights weren't checked, and we found no measured spectrum of a film like these or of a defect.", "series": "O K edges: added H atoms in amorphous In–Zn oxide (In:Zn = 1:2)", "cell": {"name": "cell 4, site 102", "atoms_with_no_defect": "In24 Zn48 O84", "side_Å": 12.48, "film's_density_g/cm³": 6.17}, "charge": "+1", "hydrogen_is": "a hydroxyl", "atoms_within_4_Å_of_the_defect_or_described_below,_by_their_numbers_in_this_cell,_xyz_in_Å": "H 156: 0.00 0.00 0.00; O 107: -0.05 0.78 0.58; O 135: 0.00 -2.15 0.29; Zn 31: 1.53 0.19 1.87; Zn 44: 0.50 2.45 -0.47; O 112: -0.15 -0.56 -2.55; In 23: -2.15 0.74 1.38; In 18: -1.41 -1.79 -1.41; O 123: -2.57 -1.00 0.17; O 133: 2.75 -0.46 0.58; Zn 53: -0.51 -1.92 2.21; O 155: 1.82 1.74 -1.75; In 5: 2.04 -2.40 -0.31; Zn 65: 1.87 -0.05 -2.57; Zn 54: -1.13 1.13 -2.87; O 87: -1.32 -0.39 2.99; O 103: -0.96 2.79 -1.80; Zn 28: 3.24 1.23 -0.50; O 102: 1.41 -1.58 2.92; O 83: 2.37 -1.87 -2.26; O 104: -3.46 1.59 -0.04; O 129: 1.52 1.58 3.16; O 131: 0.69 3.68 0.97; O 141: -2.86 0.19 -2.79", "O": "atom 107", "is": "a hydroxyl's O", "neighbours_(and_how_many_O_each_metal_has)": "Zn at 2.05 Å (4 O), Zn at 2.12 Å (4 O), In at 2.25 Å (6 O); H at 0.971 Å", "from_the_defect_Å": 0.97, "in_the_perfect_film": "Zn at 1.92 Å (4 O), Zn at 1.93 Å (4 O), In at 2.08 Å (6 O)", "moved_from_there_Å": 0.15, "initial-state_shift_in_r²SCAN_eV": 1.23, "of_which_the_change_from_the_perfect_film_eV": 1.75, "absorption_in_the_perfect_film": {"cross-section_in_Mb_at_every_0.5_eV_from_528_eV": {"r²SCAN, whole hole": "0.00 0.00 0.00 0.00 0.02 0.05 0.12 0.24 0.38 0.55 0.69 0.83 0.91 0.90 0.84 0.76 0.68 0.64 0.67 0.74 0.76 0.71 0.60 0.51 0.49 0.50 0.54 0.56 0.51 0.44 0.41 0.40 0.36 0.34 0.33 0.30 0.29 0.30 0.29 0.28 0.28", "r²SCAN, half a hole": "0.00 0.00 0.01 0.02 0.06 0.12 0.20 0.29 0.38 0.48 0.63 0.79 0.92 0.99 0.93 0.85 0.82 0.77 0.77 0.85 0.94 0.88 0.74 0.66 0.65 0.68 0.70 0.69 0.62 0.55 0.54 0.48 0.44 0.42 0.38 0.35 0.35 0.34 0.31 0.31 0.34", "LAK, whole hole": "0.00 0.00 0.00 0.00 0.02 0.05 0.13 0.24 0.38 0.54 0.69 0.84 0.92 0.89 0.82 0.74 0.68 0.63 0.65 0.72 0.74 0.70 0.59 0.49 0.47 0.48 0.51 0.53 0.50 0.43 0.39 0.39 0.35 0.33 0.33 0.30 0.28 0.29 0.29 0.27 0.27"}, "peaks_in_eV_(and_Mb)": {"r²SCAN, whole hole": "534.1 (0.91), 537.8 (0.76), 541.4 (0.56)", "r²SCAN, half a hole": "534.5 (0.99), 538.1 (0.95), 541.2 (0.70)", "LAK, whole hole": "534.0 (0.92), 537.8 (0.74), 541.4 (0.53)"}, "edge_eV": {"r²SCAN, whole hole": 531.55, "r²SCAN, half a hole": 531.3, "LAK, whole hole": 531.53}, "mean_energy_eV": {"r²SCAN, whole hole": 538.35, "r²SCAN, half a hole": 538.54, "LAK, whole hole": 538.3}}, "absorption_with_the_defect": {"cross-section_in_Mb_at_every_0.5_eV_from_528_eV": {"r²SCAN, whole hole": "0.00 0.00 0.00 0.00 0.00 0.00 0.00 0.00 0.01 0.03 0.09 0.19 0.38 0.63 0.87 1.18 1.52 1.58 1.37 1.08 0.82 0.70 0.71 0.79 0.78 0.65 0.61 0.58 0.49 0.43 0.45 0.48 0.46 0.41 0.36 0.33 0.31 0.29 0.30 0.31 0.31", "r²SCAN, half a hole": "0.00 0.00 0.00 0.00 0.00 0.00 0.00 0.00 0.02 0.04 0.09 0.17 0.28 0.40 0.53 0.77 1.07 1.31 1.40 1.28 1.09 0.97 0.99 1.05 1.00 0.93 0.89 0.78 0.66 0.63 0.66 0.65 0.59 0.51 0.44 0.41 0.37 0.35 0.36 0.35 0.35", "LAK, whole hole": "0.00 0.00 0.00 0.00 0.00 0.00 0.00 0.00 0.01 0.03 0.10 0.19 0.36 0.62 0.88 1.18 1.53 1.60 1.36 1.07 0.82 0.67 0.67 0.73 0.76 0.66 0.59 0.57 0.50 0.42 0.41 0.45 0.46 0.41 0.36 0.33 0.31 0.29 0.28 0.30 0.30"}, "peaks_in_eV_(and_Mb)": {"r²SCAN, whole hole": "536.3 (1.59), 539.7 (0.81), 543.6 (0.48)", "r²SCAN, half a hole": "536.9 (1.41), 539.5 (1.05)", "LAK, whole hole": "536.3 (1.62), 539.9 (0.77), 543.8 (0.46)"}, "edge_eV": {"r²SCAN, whole hole": 533.69, "r²SCAN, half a hole": 533.89, "LAK, whole hole": 533.7}, "mean_energy_eV": {"r²SCAN, whole hole": 539.17, "r²SCAN, half a hole": 539.83, "LAK, whole hole": 539.14}}, "change_from_the_perfect_film_eV": {"edge": {"r²SCAN, whole hole": 2.13, "r²SCAN, half a hole": 2.59, "LAK, whole hole": 2.17}, "mean energy": {"r²SCAN, whole hole": 0.82, "r²SCAN, half a hole": 1.29, "LAK, whole hole": 0.84}}, "run_times": ["r²SCAN ground state, with core levels and field gradients, in VASP, 2 runs (156 to 157 atoms): 465 to 675 s each on 16 vCPUs (AMD EPYC, Intel Xeon).", "r²SCAN single point with a core hole, and its absorption at that density, in VASP, 2 runs (156 to 157 atoms): 1,703 to 1,749 s each on 16 vCPUs (AMD EPYC, Intel Xeon).", "r²SCAN single point with half a core hole, and its absorption at that density, in VASP, 2 runs (156 to 157 atoms): 1,784 to 2,467 s each on 16 vCPUs (Intel Xeon).", "LAK single point with a core hole, and its absorption at that density, in VASP, 2 runs (156 to 157 atoms): 1,167 to 1,785 s each on 16 vCPUs (AMD EPYC).", "LAK ground state, with core levels and field gradients, in VASP, 2 runs (156 to 157 atoms): 681 to 843 s each on 16 vCPUs (AMD EPYC, Intel Xeon)."]}